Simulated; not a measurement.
{"formula": "CsK2CdH5", "space_group": "I4/mcm", "property": "electric field gradients and quadrupole couplings", "method": {"name": "r²SCAN", "program": "dft", "known_error": "In our tests on 74 crystals, 83 quadrupole couplings of various elements lay typically 10% from the measured ones, and within 25% four times in five, though small ones can be far off."}, "notes": ["The gradients are for atoms at rest. Vzz is the tensor's principal value of largest size. A coupling is the size of eQVzz/h, for the isotope's tabulated quadrupole moment Q (Stone, IAEA, INDC(NDS)-0833, 2021). A site's number counts its element's sites in the structure's order.", "Our tests had no ²H.", "The remaining notes are on the crystal's structure and ground state.", "The gap in r²SCAN is typically 20 to 30% too narrow, by our tests."], "structure": {"cell": {"a": 7.842, "c": 12.077}, "sites": [["Cs", "4a", 0, 0, 0.25], ["K", "8h", 0.1809, 0.6809, 0], ["Cd", "4b", 0, 0.5, 0.25], ["H", "4c", 0, 0, 0], ["H", "16l", 0.1288, 0.6288, 0.3455]], "relaxed_in": "r²SCAN", "starting_structure": "a calculated one from the Alexandria database"}, "values": {"sites": {"Cs": {"Vzz_1e21_V_per_m2": -5.06, "asymmetry": 0.0, "isotope": "133Cs", "quadrupole_coupling_size_MHz": 0.42, "highest_NQR_line_MHz": 0.09}, "K": {"Vzz_1e21_V_per_m2": -1.41, "asymmetry": 0.44, "Vzz_axis": "at right angles to c", "isotope": "39K", "quadrupole_coupling_size_MHz": 2.05, "highest_NQR_line_MHz": 1.06}, "Cd": {"Vzz_1e21_V_per_m2": -4.16, "asymmetry": 0.0}, "H1": {"Vzz_1e21_V_per_m2": 0.012, "asymmetry": 0.0, "isotope": "2H", "quadrupole_coupling_size_MHz": 0.0008, "highest_NQR_line_MHz": 0.0006}, "H2": {"Vzz_1e21_V_per_m2": 0.57, "asymmetry": 0.03, "isotope": "2H", "quadrupole_coupling_size_MHz": 0.039, "highest_NQR_line_MHz": 0.03}}}, "ground_state": {"method": "r²SCAN", "program": "dft", "energy_above_hull_meV_per_atom": 6, "magnetic_order": "none"}, "run_times": {"this_property": ["r²SCAN single point with electric field gradients (18 atoms, 5×5×5 k-mesh): 15 s on 4 vCPUs (Intel Xeon)."]}}